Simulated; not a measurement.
{"formula": "C30H28Co2N6O10", "space_group": "P-1", "property": "orbital make-up of the electronic states", "method": {"name": "r²SCAN+rVV10, with Löwdin's projections of the states", "program": "our DFT code", "known_error": "In our tests on 61 crystals, our DFT code and VASP agreed within 0.05 eV on a centre and 1 point on a share nine times in ten, but another choice of orbitals often changes a share by 10 to 60% of itself, and typically moves a centre by 0.1 eV, or by 0.3 for an early metal's d and 0.7 for a metal's p."}, "notes": ["Our DFT code projects the states on free atoms' orbitals, made orthogonal by Löwdin's method, and our own script averages over energy, so counts and shares are approximate.", "A shell's centre is the mean energy of the middle 80% of its filled states, over all its element's atoms, and its marks are the means around their 10% and 90% points. Its count includes its share of the bonds, so a formally empty shell has one too.", "Energies are from the valence-band top, and states are counted down to −12 eV. A shell may have gaps between its marks, so its centre is a mean and needn't be a level. Weight in a distant band can pull a mark far out, and the centre too.", "The shares of the highest filled and the lowest empty state are means over any states that are degenerate with them. Those within 0.3 eV can differ, since a flatter band nearby can outweigh that state.", "The rest of the states lies in shells that aren't named, such as most elements' outer s, or in no orbital, as between the atoms. Most metals' empty p shells aren't projected on, so their neighbours' counts and shares take in part of that weight.", "The remaining notes are on the crystal's structure and ground state.", "Without a U, the gap in r²SCAN+rVV10 of a compound with moments on an open d shell can be several times too narrow.", "r²SCAN+rVV10 can choose the wrong magnetic order, or give one to a crystal that really has none."], "caution": "Some of these results are doubtful; see the notes after them.", "values": {"filled_shells": {"N 2p": {"electrons_per_atom": 3.6, "centre_eV": -6.09, "lower_mark_eV": -10.4, "upper_mark_eV": -2.3}, "H 1s": {"electrons_per_atom": 0.6, "centre_eV": -7.23, "lower_mark_eV": -10.5, "upper_mark_eV": -4.4}, "Co 3d": {"electrons_per_atom": 7.2, "centre_eV": -1.73, "lower_mark_eV": -4.8, "upper_mark_eV": 0.0}, "C 2p": {"electrons_per_atom": 2.6, "centre_eV": -5.9, "lower_mark_eV": -10.2, "upper_mark_eV": -1.9}, "O 2p": {"electrons_per_atom": 4.8, "centre_eV": -4.67, "lower_mark_eV": -8.5, "upper_mark_eV": -2.1}}, "shares_within_0.3_eV_of_the_valence_band_top_percent": {"Co 3d": 73, "O 2p": 8, "N 2p": 8, "C 2p": 7, "the rest": 3}, "shares_within_0.3_eV_of_the_conduction_band_bottom_percent": {"Co 3d": 88, "C 2p": 6, "O 2p": 3, "N 2p": 1, "the rest": 2}, "shares_of_the_highest_filled_state_percent": {"Co 3d": 88, "O 2p": 5, "C 2p": 4, "N 2p": 2, "the rest": 1}, "shares_of_the_lowest_empty_state_percent": {"Co 3d": 87, "C 2p": 7, "O 2p": 3, "N 2p": 1, "the rest": 2}}, "structure": {"cell": {"a": 6.49, "b": 10.105, "c": 12.09, "alpha": 108.7, "beta": 102.52, "gamma": 100.74}, "sites": [["N", "2i", 0.1379, 0.4656, 0.3458], ["N", "2i", 0.1712, 0.745, 0.0346], ["N", "2i", 0.3257, 0.6424, 0.5219], ["H", "2i", -0.0223, 0.168, 0.7819], ["H", "2i", 0.0794, 0.6762, 0.0634], ["H", "2i", 0.0969, 0.295, 0.4139], ["H", "2i", 0.1292, 0.8406, 0.0572], ["H", "2i", 0.2453, 0.6835, 0.3565], ["H", "2i", 0.2008, 0.9746, 0.5946], ["H", "2i", 0.2314, 0.2049, 0.1317], ["H", "2i", 0.2431, 0.1517, 0.4951], ["H", "2i", 0.3355, 0.5184, 0.6365], ["H", "2i", 0.3547, 0.8155, 0.6806], ["H", "2i", 0.3982, 0.3537, 0.147], ["H", "2i", 0.3628, 0.5559, 0.0957], ["H", "2i", 0.3951, 0.2182, 0.3377], ["H", "2i", 0.482, 0.986, 0.0912], ["Co", "2i", 0.032, 0.6428, 0.8368], ["C", "2i", 0.0762, 0.9422, 0.8348], ["C", "2i", 0.1527, 0.1857, 0.8175], ["C", "2i", 0.1667, 0.4089, 0.4351], ["C", "2i", 0.2081, 0.4411, 0.8347], ["C", "2i", 0.2358, 0.607, 0.4011], ["C", "2i", 0.2317, 0.077, 0.8433], ["C", "2i", 0.2838, 0.5174, 0.5452], ["C", "2i", 0.2985, 0.3183, 0.8405], ["C", "2i", 0.3315, 0.9848, 0.5525], ["C", "2i", 0.3552, 0.0845, 0.4962], ["C", "2i", 0.3967, 0.7695, 0.09], ["C", "2i", 0.446, 0.7879, 0.6143], ["C", "2i", 0.4567, 0.0987, 0.888], ["C", "2i", 0.4762, 0.8992, 0.5571], ["C", "2i", 0.4759, 0.6598, 0.1153], ["O", "2i", 0.0169, 0.4361, 0.8465], ["O", "2i", 0.1108, 0.0524, 0.1547], ["O", "2i", 0.1502, 0.8318, 0.8209], ["O", "2i", 0.2441, 0.2976, 0.119], ["O", "2i", 0.3161, 0.5521, 0.8241]], "relaxed_in": "r²SCAN+rVV10", "starting_structure": "a measured one from the Crystallography Open Database"}, "ground_state": {"method": "r²SCAN+rVV10", "program": "our DFT code", "energy_above_hull_meV_per_atom": 167, "magnetic_order": "antiferromagnetic", "kind_of_order_is_decided_in_this_method": false}, "notes_on_the_results": {"notes": ["What a shell has below the lowest energy that is counted, as in the 2s bands of N, O and F, is left out, so its count can be short. That limit may run through a band here, so the marks and centres of N 2p, H 1s and C 2p may depend on it.", "The remaining notes are on the crystal's structure and ground state.", "The magnetic order is undecided, since the lowest states are too close to rank with confidence."]}, "run_times": {"this_property": ["Our DFT code, r²SCAN+rVV10 single point with density of states, 2 runs (76 atoms, 270-point k-mesh for the density of states, spin-polarised): 18 min (72 k-points) and 26 min (36 k-points) on 16 vCPUs (AMD EPYC)."]}}